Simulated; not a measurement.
{"formula": "Cu5Zn8", "space_group": "I-43m", "property": "orbital make-up of the electronic states", "method": {"name": "r²SCAN, with Löwdin's projections of the states", "program": "our DFT code", "known_error": "In our tests on 61 crystals, our DFT code and VASP agreed within 0.05 eV on a centre and 1 point on a share nine times in ten, but another choice of orbitals often changes a share by 10 to 60% of itself, and typically moves a centre by 0.1 eV, or by 0.3 for an early metal's d and 0.7 for a metal's p."}, "notes": ["Our DFT code projects the states on free atoms' orbitals, made orthogonal by Löwdin's method, and our own script averages over energy, so counts and shares are approximate.", "A shell's centre is the mean energy of the middle 80% of its filled states, over all its element's atoms, and its marks are the means around their 10% and 90% points. Its count includes its share of the bonds, so a formally empty shell has one too.", "In our tests against measurement (in arXiv:1505.05245 and arXiv:2007.11150), r²SCAN put the d states of Zn and Cd 1.6 to 3.2 eV too high.", "Energies are from the Fermi level, and states are counted down to −12 eV, or −17 for Zn 3d. A shell may have gaps between its marks, so its centre is a mean and needn't be a level. Weight in a distant band can pull a mark far out, and the centre too.", "Densities of states are of both spins, and are converged to about 5%, except beside narrow peaks and in dips. Those at the Fermi level are averaged over about 0.1 eV, so beside a steep edge they take in its tail."], "caution": "Some of these results are doubtful; see the notes after them.", "values": {"filled_shells": {"Cu 3d": {"electrons_per_atom": 9.8, "centre_eV": -3.39, "lower_mark_eV": -4.5, "upper_mark_eV": -2.5}, "Zn 3d": {"electrons_per_atom": 10.0, "centre_eV": -7.74, "lower_mark_eV": -8.3, "upper_mark_eV": -7.1}}, "states_at_the_fermi_level_per_eV_per_atom": 0.15, "mean_states_per_eV_per_atom_in_ranges_from_the_fermi_level": {"−1.5 to 0 eV": 0.3, "−0.3 to 0 eV": 0.17, "0 to 0.3 eV": 0.13, "0 to 1.5 eV": 0.17}, "shares_at_the_fermi_level_percent": {"Cu 3d": 11, "Zn 3d": 1, "the rest": 88}, "states_at_the_fermi_level_per_eV_per_atom_of_its_element": {"Cu 3d": 0.042, "Zn 3d": 0.004}}, "structure": {"cell": {"a": 8.737}, "sites": [["Cu", "8c", 0.1723, 0.1723, 0.1723], ["Cu", "12e", 0.356, 0, 0], ["Zn", "8c", 0.3907, 0.3907, 0.3907], ["Zn", "24g", 0.1867, 0.1867, 0.4654]], "relaxed_in": "r²SCAN", "starting_structure": "a measured one from the Crystallography Open Database"}, "ground_state": {"method": "r²SCAN", "program": "our DFT code", "energy_above_hull_meV_per_atom": 0, "magnetic_order": "none"}, "notes_on_the_results": {"notes": ["Within 1.5 eV of the Fermi level the density of states, per eV and atom and averaged over about 0.1 eV, is highest (0.40) at −1.25 eV. Within 1.5 eV of the Fermi level it is lowest (0.079) at +0.60 eV.", "The rest of the states lies in shells that aren't named, such as most elements' outer s, or in no orbital, as between the atoms. At the Fermi level it is so large that the named shells are a poor description. Most metals' empty p shells aren't projected on, so their neighbours' counts and shares take in part of that weight."]}, "run_times": {"this_property": ["Our DFT code, r²SCAN single point with density of states (26 atoms, 6×6×6 k-mesh, 11×11×11 k-mesh for the density of states): 73 s on 16 vCPUs (AMD EPYC)."]}}